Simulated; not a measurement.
{"formula": "HfPd3", "space_group": "P6_3/mmc", "property": "relaxed structure and ground state", "method": {"name": "SCAN", "program": "VASP 6.6.1", "in_general": "The crystal is relaxed with density functional theory in VASP, a plane-wave PAW code, using SCAN, a meta-GGA functional, with spin. DFT starts from a learned potential's guess (PET-MAD or PET-OMat) where that lies near the starting structure, and from the starting structure too where the guess goes far. A few collinear magnetic orders are tried wherever a moment survives, and the relaxation keeps the starting symmetry unless such an order lowers it. All this is at 0 K, for perfectly ordered crystals, without zero-point energy, spin–orbit coupling, a Hubbard U or long-range dispersion forces. VASP gives the energies, forces and stresses, and our own optimiser moves the atoms and the cell, with the stress corrected for the finite cutoff."}, "values": {"volume_Å3_per_atom": 15.49, "density_g_per_cm3": 13.34, "formation_energy_eV_per_atom": -0.917, "band_gap_eV": 0.0, "magnetic_order": "none"}, "structure": {"cell": {"a": 5.586, "c": 9.167}, "sites": [["Hf", "2a", 0, 0, 0], ["Hf", "2c", "1/3", "2/3", 0.25], ["Pd", "6g", 0.5, 0, 0], ["Pd", "6h", 0.8311, 0.6622, 0.25]], "relaxed_in": "SCAN", "starting_structure": "a measured one from the Crystallography Open Database", "before_relaxation": {"space_group": "P6_3/mmc", "cell": {"a": 5.595, "c": 9.192}, "sites": [["Hf", "2a", 0, 0, 0], ["Hf", "2c", "1/3", "2/3", 0.25], ["Pd", "6g", 0.5, 0, 0], ["Pd", "6h", 0.833, 0.666, 0.25]]}}, "measured": ["Measured at an unlisted temperature: a = 5.595 Å and c = 9.192 Å (Transactions of the Metallurgical Society of AIME 215, 976, 1959; COD 1523506). The relaxed volume is 0.6% smaller. In the measured cell, the relaxed fractional coordinates put every atom within 0.02 Å of its measured place."], "notes_on_the_results": {"notes": ["Relaxed HfPd₃: space group P6_3/mmc, 16 atoms in the primitive cell, 15.49 Å³ per atom, 13.34 g/cm³", "Neighbours: Hf1 has 12 Pd (6 at 2.79 and 6 at 2.81 Å) [cuboctahedron]. Hf2 has 12 Pd (6 at 2.79 and 6 at 2.80 Å) [anticuboctahedron]. Pd1 has 8 Pd (4 at 2.79 and 4 at 2.80 Å) and 4 Hf (2 at 2.79 and 2 at 2.80 Å) [cuboctahedron]. Pd2 has 8 Pd (2 at 2.76, 4 at 2.80 and 2 at 2.83 Å) and 4 Hf (2 at 2.79 and 2 at 2.81 Å) [anticuboctahedron]. The shortest Hf–Hf distance is 3.96 Å.", "Formation energy: −0.917 eV per atom, from hcp Hf (space group P6_3/mmc) and fcc Pd (space group Fm-3m, ferromagnetic in SCAN, unlike the real metal).", "Magnetism: no moments. No lower state came from starting with parallel spins.", "Band gap (SCAN): none, so it is a metal. Its electrons could fill whole bands, but these overlap the next by at least 1.08 eV. The density of states at the Fermi level, averaged over about 0.1 eV, is 0.15 per eV per atom."]}, "run_times": {"this_calculation": ["VASP, SCAN single point, 3 runs (16 atoms, light settings): from 26 min (144 k-points) to 92 min (144 k-points, spin-polarised) on 4 vCPUs (Intel Xeon), summing to 2.5 h.", "VASP, SCAN single point (16 atoms, 245 k-points): 4.8 min on 16 vCPUs (Intel Xeon).", "The learned potential PET-OMat, finite-difference Hessian to precondition DFT's relaxation, 2 runs (16 atoms): 8 to 10 s each on 4 vCPUs (AMD EPYC).", "VASP, SCAN relaxation, 2 runs (16 atoms, 3 steps): 10 min (108 k-points) and 20 min (245 k-points) on 16 vCPUs.", "VASP, SCAN single point with band energies (16 atoms, 245 k-points, bands at 64 k-points): 34 min on 16 vCPUs (AMD EPYC).", "Together these used 29 vCPU-hours."]}}